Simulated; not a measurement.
{"formula": "C9H9N3O2", "space_group": "P-1", "property": "effective masses", "method": {"name": "r²SCAN+rVV10 without spin–orbit coupling or phonons, as the bare bands' conductivity masses, averaged over each edge's carriers at 300 K", "program": "The DFT code and BoltzTraP2 26.3.1"}, "notes": ["A carrier's mass is the harmonic mean over directions.", "The distance to the next band is the least at one k-point, among the states within 0.1 eV of the edge.", "A density-of-states mass gives the effective density of states at 300 K, and can lie under the conductivity mass where a band isn't parabolic.", "Values are capped at 50 mₑ. A heavier mass is only rough, and the interpolation's noise can make it far too light.", "Coordinates of k are in the reciprocal axes of the conventional cell."], "caution": "The crystal's structure or ground state is in some doubt; see the notes after the results.", "values": {"electron_mass_mₑ": 3.2, "electron_masses_by_direction_mₑ": {"at 14° from the normal to the ab plane": 1.3, "at 2° from [1−10]": 6.2, "at 14° from [110]": "over 50"}, "electron_density_of_states_mass_mₑ": 6.9, "effective_density_of_conduction_states_at_300_K_per_cm3": 4.6e+20, "conduction_bottom_at": "near k = (0.3, 0.32, −0.22)", "distance_to_the_next_conduction_band_eV": 0.11, "hole_mass_mₑ": 14, "hole_masses_by_direction_mₑ": {"at 7° from [110]": 8.5, "at 11° from [1−10]": 11, "normal to the ab plane": "over 50"}, "hole_density_of_states_mass_mₑ": 12, "effective_density_of_valence_states_at_300_K_per_cm3": 1.1e+21, "valence_top_at": "near k = (−0.1, 0.2, 0.4)", "distance_to_the_next_valence_band_eV": 0.19}, "structure": {"cell": {"a": 6.419, "b": 6.853, "c": 10.578, "alpha": 76.56, "beta": 75.38, "gamma": 66.4}, "sites": [["C", "2i", 0.0055, 0.2686, 0.2724], ["C", "2i", 0.0429, 0.761, 0.3306], ["C", "2i", 0.0523, 0.7349, 0.591], ["C", "2i", 0.1418, 0.6925, 0.8249], ["C", "2i", 0.1582, 0.2276, 0.4497], ["C", "2i", 0.1641, 0.2133, 0.5829], ["C", "2i", 0.2534, 0.7257, 0.3684], ["C", "2i", 0.2577, 0.7143, 0.4988], ["C", "2i", 0.375, 0.2261, 0.1112], ["H", "2i", 0.0619, 0.8026, 0.898], ["H", "2i", 0.3045, 0.71, 0.7726], ["H", "2i", 0.1803, 0.529, 0.8794], ["H", "2i", 0.3213, 0.1779, 0.6181], ["H", "2i", 0.2931, 0.1881, 0.0467], ["H", "2i", 0.4063, 0.7097, 0.2931], ["H", "2i", 0.4145, 0.6907, 0.5311], ["H", "2i", 0.3928, 0.3819, 0.0719], ["H", "2i", 0.4551, 0.8969, 0.8817], ["O", "2i", 0.1338, 0.2077, 0.8425], ["O", "2i", 0.2235, 0.7674, 0.1126], ["N", "2i", 0.044, 0.774, 0.1919], ["N", "2i", 0.2344, 0.2338, 0.2422], ["N", "2i", 0.3342, 0.2079, 0.3456]], "relaxed_in": "r²SCAN+rVV10", "starting_structure": "a measured one from the Crystallography Open Database"}, "ground_state": {"method": "r²SCAN+rVV10", "program": "dft", "energy_above_hull_meV_per_atom": 352, "magnetic_order": "none"}, "notes_on_the_results": {"notes": ["Electrons, whose edge lies at a point near k = (0.3, 0.32, −0.22): 1.31 mₑ at 14° from the normal to the ab plane, 6.25 at 2° from [1−10] and 78 at 14° from [110], with a harmonic mean of 3.21. Their density-of-states mass, with all bands and valleys, is 6.92 mₑ. At the edge's own wavevector, the next band lies 0.37 eV higher. Among the states within 0.1 eV of the edge, that vertical distance falls to about 0.11 eV.", "Holes, whose edge lies at a point near k = (−0.1, 0.2, 0.4): 8.53 mₑ at 7° from [110], 11.3 at 11° from [1−10] and 210 normal to the ab plane, with a harmonic mean of 14.3. Their density-of-states mass, with all bands and valleys, is 12.3 mₑ. At the edge's own wavevector, the next band lies 0.44 eV lower. Among the states within 0.1 eV of the edge, that vertical distance falls to about 0.19 eV.", "The remaining notes are on the crystal's structure and ground state.", "Its volume ends 8% smaller than in the measured structure from which it began. The calculation leaves out thermal and zero-point expansion.", "In our tests on crystals of molecules, so narrow a gap in r²SCAN+rVV10 was typically 25 to 40% narrower than HSE06's, which may itself be too narrow."], "on_the_method": {"known_error": "We have no test on crystals of molecules or on bands as narrow as its electrons' and holes', whose masses depend strongly on the functional, and whose real carriers often hop as small polarons."}}, "run_times": {"this_property": ["r²SCAN+rVV10 single point with band energies, 6 runs (46 atoms, 24 k-points): from 5 s (bands at 2 k-points) to 36 s (bands at 320 k-points) on 16 vCPUs, summing to 2.2 min.", "BoltzTraP2, band interpolation and Boltzmann transport (46 atoms, 4 bands, 601 irreducible k-points): 8 s on 4 vCPUs (AMD EPYC).", "Together these used 35 vCPU-minutes."]}}